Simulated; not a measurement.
{"film": "Ni2Si", "face": "δ-Ni₂Si(100)", "precursor": "NiCp2", "co_reactants": ["SiH4", "H2"], "abbreviations": {"CpH": "cyclopentadiene, C5H6", "Cp": "cyclopentadienyl, C5H5"}, "about": "A calculated cycle of thermal atomic layer deposition (ALD), in growth on one face of the film itself, so it says nothing of nucleation on another material. Its values are calculated, and use a measurement only where they say so. The precursor and the process may never have been tried, and volatility wasn't calculated. * marks an adsorbed species, (g) a gas and (s) a solid. Formulas show which atoms are joined, and no multiple bonds.", "caveat": "In rev-vdW-DF2's tests of this slab with Cl, CO and an adatom, a finer k-mesh than the energies' moved an energy of adsorption by up to 0.007 eV (0.5%), a wider cell (where the site was the same) by 0.009 eV (0.7%), and more held layers by 0.07 eV (5.0%), where the percentages are of those energies' mean size. The film is taken to be this form of the crystal, though it may grow in another, or be amorphous.", "series": ["Thermal ALD on δ-Ni₂Si(100) with SiH4 and then H2, in which the metal's precursor changes", "Thermal ALD on δ-Ni₂Si(100) from NiCp2, in which the co-reactant changes", "Thermal ALD from NiCp2 and SiH4 and then H2, in which the film or its face changes"], "conditions": "NiCp2 at 10 Pa for 2 s, then SiH4 at 100 Pa for 10 s, then H2 at 100 Pa for 10 s, each followed by 5 s in vacuum.", "method": {"slab": "The slab was cut from the crystal at rev-vdW-DF2's lattice (a = 5.016, b = 3.715, c = 7.040 Å), and is 6.9 Å thick, with its lowest 44% of atoms held and Ni outermost. In rev-vdW-DF2 it had the lowest surface energy, by only 1 to 3%, of 57 endings of 9 low-index faces that aren't polar, each in its smallest cell, at chemical potentials midway between those of the film's equilibria with its two neighbouring solids.", "dft": "Plane-wave PAW DFT in our DFT code. Each adsorbed fragment and each step was calculated alone on a slab about 11 to 14 Å wide. Learned potentials proposed poses and paths, and rev-vdW-DF2 gave the structures and the adsorbates' harmonic vibrations. r²SCAN+rVV10, optB88-vdW and RPBE are single points on those. optB88-vdW is close kin to rev-vdW-DF2, so their agreement shows little. RPBE has no dispersion, and can leave a molecule unbound on those structures, which acts as a false barrier to its landing, so its kinetics means little for bulky precursors.", "network": "The steps were listed by rule: the loss of each ligand, the scissions of small fragments, chosen transfers of H and of ligands, and the ways to volatile products. A step outside that list may be faster. A metal complex or silane that any of our cycles doses is taken only in the pose in which it lands, even where a step makes it on the face. Some have a form that is lower by 0.2 to about 2 eV, so such a step can be far too slow. A larger ligand breaks down only by the one or two routes that a rough search with the learned potential PET-MAD found easiest, and takes H in one order. That choice matters: for one Ru precursor, adding other cycles' carbon fragments cut the growth 7 to 600 times, and the precursor's own deposition thousands of times.", "rates": "Harmonic transition-state theory, on the adsorbates' own modes less a saddle's lowest, with those under 50 cm⁻¹ raised to that, and ideal gases with their full entropy. There's no tunnelling, and equivalent paths count once. Diffusion and a molecule's landing in its adsorbed state are assumed to have no barrier. An atom joins or leaves a solid, with no barrier, as a bare adatom. On a flat face a lone one usually lies well above the solid, so the last ligand may leave more easily at a real step or island. A metal atom can also do so with one of the face's O, as at a kink, and in a further run with one halogen. Either can give etching, which may or may not be real. Where DFT's layers of a compound film's own elements, or of Al or Zn, gather into islands, atoms also pass straight between those and the solids, which can speed etching as well as growth, though a step's values are a lone adatom's. Other atoms first have to leave theirs.", "simulation": "Our own mean-field rate equations, with 15 sites a nm² and nothing fitted to measurements, ran from the clean face for up to 100 cycles. Residues can go on building up for thousands, so even a growth that isn't marked as still changing may later fall, or stop. By-products never return, one with a metal, Si or B but no C or H leaves no faster than its vapour pressure in that functional allows (where it isn't also a reactant, and the calculated solids and 100 Pa of O2 can make it up; RPBE's is often many powers of ten above the others', and can give false etching), and the face keeps its structure. In a cycle, residues stay on top and block the face, and a solid that their chemical potentials favour is only noted. The precursor was also run by itself, on the steps that all its cycles on this face share, and once more with its metal's carbides, nitrides, oxides and phosphides free to grow and one atomic layer of the film within reach. Any carbon of its own can also become graphite, with no barrier, in a third such run, and in no other. In those three its own O, and its N except on a nitride, are crowded as its other fragments are. No other solid has a surface of its own, so the model can miss the growth of an oxide that ends a real window. The cycles ended sooner only where they repeated exactly, or were very slow to integrate. Any others are marked as still changing if their deposit varied by over 5% plus 0.005 atoms a nm² in the last 30, unless they swing. A swing's mean can depend on the time steps. The metal and each calculated compound of the film's two elements can grow, with no barrier to nucleation or to mixing, though a bare metal atom reaches a compound only through its pure solid, and one atomic layer of the earlier film can react in each cycle, or in the whole of a reactant's run by itself. Many windows rest on that depth. Si or B that nothing takes up stays adsorbed, so its dose limits itself by assumption. Bare foreign adatoms that are under 1e-20 a site name no solid, unless the face also holds islands of them, or bare carbon chains.", "crowding": "A fragment's binding weakens as in DFT's layers of it, or of one with the same two or more atoms other than H, and steeply beyond the densest, which a small cell can make too sharp for a large ligand. Any other, and NH3, is raised by the layer's spreading pressure times its van der Waals footprint, and if it's volatile by at most its binding. Any attraction in DFT's layers is left out, unless single atoms gather into islands. A gas with a calculated vapour pressure counts as volatile above 1e-4 Pa, a sharp switch that can itself start or stop the growth. Only this cycle's own layers lend their curves, so another cycle on this face may crowd the same fragment differently. A molecule that may lie on top of the layer takes almost no room, so one that evaporates slowly can pile up past a layer. A metal complex's saddle is raised as its reactants are, and any other by the mean of its two sides. There are no hydrogen bonds between unlike species, so NH3 and H2O are hindered too much. In 5678 of our rev-vdW-DF2 calculations of a fragment or a saddle in a layer of another, made after this rule was chosen, the mean rise was 0.52 eV, and 0.80 eV by this rule, whose mean error was 0.50 eV (77% of the rises' mean size). 40% of those layers were of O, CO, Cl or F, and 75% on pure metals. A full layer can jam, since a step's products need their whole size in it, which can give a false lack of growth. Growth can be very sensitive to those sizes: making one residue 7% smaller cut one cycle's a hundredfold, and giving fragments that differ only in H their own sizes, in place of one, moved some onsets by over 200 K, in several functionals alike. The model also assumes that H crowds only H, that bare metal atoms crowd only each other, that a co-reactant's own O, N, halogen, Si, B, Al or Zn species crowd only each other (but for O beside a halide or oxide precursor), and that all the rest crowd each other. In DFT's layers those groups do crowd each other. The assumption stands in for a real layer's defects and for reactions on top of it, so the groups' amounts can add up to more than a real face holds. One further run has a single group. Where a layer was calculated in two cells, and its lone fragment binds more strongly in the wider one than in the narrower, that gain is left out, as is any smaller repulsion."}, "checks_against_measurements": ["This model missed our pass mark against published processes (70% of each outcome right, and temperatures within 50 K, better than guessing their median and 75% in order). So did an earlier version, whose cases guided its changes. It ran at its own doses, on flat faces, and is fitted to no case, but wasn't built blind to any. Growth counted, self-limited or not, at any temperature that the paper tried, unless one foreign solid stayed favoured. The figures are rev-vdW-DF2's. Its new cases are too few for a pass. Of 6 processes that grew the metal, it grew it in 3, but all of those are just old cases with one more dose. In 6 that grew an oxide or a nitride, it grew no metal, but nothing else either. For 7 precursors, its temperatures of decomposition were a mean 219 K from the published ones (42% of the absolute temperature; +162 K with its sign), or 120 K (23%; +40 K) if their carbon can become graphite, against 85 K for guessing their median. Many of the published ones are only upper bounds, and one is disputed. On the old cases, which are no test of the changes, it grew the metal in 19 of the 24 that did (RPBE in 4, and rev-vdW-DF2 in 2 if every adsorbate crowds every other), and wrongly in 3 of the 11 that didn't. It was off by 78 K (16%; +58 K) in 18 lowest reported temperatures of growth, against 47 K for guessing, and by 267 K (50%; +255 K) in 8 of decomposition, or 126 K (24%; +37 K) with graphite, against 86 K. Temperatures outside 50 to 650 °C count as those ends, and without graphite 9 of the 15 precursors didn't decompose below 650 °C. Most of the processes that grew the metal burn the ligands of Ru, Rh or Ir, and none confirms the model's growth from a chloride, or of a silicide or an aluminide.", "Against the tabulated enthalpies of 26 whole reactions of 12 precursors (halides, carbonyls and RuO₄), for each molecule of precursor, the mean absolute error was 1.57 eV (47% of the mean size) in rev-vdW-DF2, 1.59 (47%) in r²SCAN+rVV10, 1.94 (57%) in optB88-vdW and 1.76 (52%) in RPBE. Every one was too far uphill in every method, so the methods' spread doesn't show this error. VASP repeated three of them in all but RPBE, and was a further 0.05 to 0.36 eV uphill (2% to 13% of the error). In rev-vdW-DF2, 93 differences between them of over 0.3 eV (5.1 on average) were 15% off, and 95% had the right sign. So rev-vdW-DF2 missed our pass mark (0.5 eV and 15%). For 3 that burn two precursors' ligands, the mean absolute error was 5.53 eV (8.9% of the mean size) in rev-vdW-DF2, 4.46 (7.1%) in r²SCAN+rVV10, 5.67 (9.1%) in optB88-vdW and 4.88 (7.8%) in RPBE. So rev-vdW-DF2 missed our pass mark (the same).", "Against 15 barriers of small molecules on Ru, Rh, Ir and NiAl, derived from measurements (three are those of functionals that match molecular beams, one of them RPBE), the mean absolute error was 0.41 eV (46% of the mean size) in rev-vdW-DF2, 0.50 (55%) in r²SCAN+rVV10, 0.35 (39%) in optB88-vdW and 0.16 (18%) in RPBE. On average rev-vdW-DF2 put the 7 from the gas 0.56 eV (77%) too low, the 5 splittings on the surface 0.29 eV (31%) too low and the 3 recombinations 0.28 eV (22%) too high. In rev-vdW-DF2, 29 differences between them of over 0.2 eV (0.87 on average) were 58% off, and 86% had the right sign. So rev-vdW-DF2 missed our pass mark (0.2 eV and 25%, with differences under 50% off and 85% right in sign). RPBE met it. Trends between faces are barely tested. No measured case had a halogen, a precursor or a large ligand, or was on Mo or a silicide.", "Against 9 binding energies of H, O and small molecules on Ru, Rh and Ir, derived from measurements, the mean absolute error was 0.33 eV (29% of the mean size) in rev-vdW-DF2, 0.49 (43%) in r²SCAN+rVV10, 0.33 (29%) in optB88-vdW and 0.29 (25%) in RPBE. In rev-vdW-DF2, all of them were too strong. RPBE's error is mostly that of NH₃ and two alkanes, which it binds too weakly or not at all. In rev-vdW-DF2, 7 differences between them of over 0.2 eV (0.61 on average) were 25% off, and 100% had the right sign. So rev-vdW-DF2 missed our pass mark (0.2 eV and 25%, with differences under 50% off and 85% right in sign). Trends between faces are barely tested. No measured case had a halogen, a precursor or a large ligand, or was on Mo or a compound."], "this_network": {"fragments": 53, "steps": {"with a saddle": 68, "with no saddle on their lowest proposed path": 1, "with an estimated top": 1}, "layers": 12}, "how_steps_are_given": "Each functional's list is the reaction energy and the barrier (electronic, in eV), and log10 of the rate constant per second at 200, 300 and 400 °C. All are for the bare face, and count from reactants that lie apart, so crowding changes them. A rate is the constant times each reactant's coverage, and a landing's is for one site at its dose's pressure. The bonds and the prefactor are rev-vdW-DF2's, and the prefactor goes with the electronic barrier at 300 °C. The lists of fastest steps rank only scissions, chosen transfers and desorption, and not additions or most other reverse steps, which may be faster.", "cycle": {"simulation": "rev-vdW-DF2's at 275 °C", "outcome": "self-limited growth, off the film's composition, with solid SiC favoured", "its last cycle's balance for each Ni atom, to two figures, without traces but with side reactions, which an endless supply of gas can make huge": "NiCp2(g) + 2 SiH4(g) → NiSi2(s) + 0.057 cyclo[CH2CH2CH2CHCH](g) + 1.9 CpH(g) + 2.9 H2(g)", "route": "One closed route along that cycle's net flows, for one unit of NiSi2. Others run beside it, so its net reaction needn't be the balance. On balance this route takes up no H2.", "net": {"reaction": "NiCp2(g) + 2 SiH4(g) → NiSi2(s) + 2 CpH(g) + 3 H2(g)", "electronic energy, and free energy at 200, 300 and 400 °C with each gas at 1 bar, in eV": {"rev-vdW-DF2": [-2.35, -3.37, -3.58, -3.8], "r²SCAN+rVV10": [-1.97, -2.99, -3.21, -3.43], "optB88-vdW": [-2.04, -3.06, -3.27, -3.49], "RPBE": [-1.91, -2.93, -3.14, -3.36]}, "by_other_methods": {"about": "Enthalpy at 298 K, partly from measurement. The gases and the solid's free atoms are in each method, in Gaussians, with rev-vdW-DF2's vibrations. The atoms condense by their elements' measured enthalpies of sublimation (CRC Handbook, 2000), and a compound forms from its elements in rev-vdW-DF2. It has no spin–orbit coupling, whose lowering of a heavy atom would put deposition further downhill. No rate or simulation uses it. Against the tabulated enthalpies of 12 reductions of gaseous halides and oxides by H₂, the mean absolute error was 0.46 eV (20% of the mean size) in ωB97M-V, 0.55 (23%) in ωB97M(2) and 0.35 (15%) in CCSD(T). So ωB97M-V missed our pass mark (0.5 eV and 15%). On the 26 reactions by which the slabs' methods were checked, the mean absolute error was 0.72 eV (21% of the mean size) in ωB97M-V, 0.85 (25%) in ωB97M(2) and 0.32 (9.4%) in CCSD(T). On the 3 that burn ligands, the mean absolute error was 1.68 eV (2.7% of the mean size) in ωB97M-V, 1.68 (2.7%) in ωB97M(2) and 0.32 (2.1%) in CCSD(T) (on the 1 that gave a value). No scored case had Rh or Ir. The double hybrid ωB97M(2) can break down on Ni and Co complexes: it gives 4.0 eV for Ni(CO)4 → Ni + 4 CO, over twice CCSD(T)'s 1.9. No scored case had Co.", "enthalpy_at_25_°C_eV": {"CCSD(T)": -1.75, "ωB97M-V": -2.13}}}, "doses": [{"dose": "NiCp2", "sum": "NiCp2(g) + 2 Si* → NiSi2(s) + 2 cyclo[CCCHCHCH]* + 2 H2(g)", "steps": [{"step": "NiCp2(g) → NiCp2*", "rev-vdW-DF2": [-1.74, 0.0, 3.8, 3.7, 3.7], "r²SCAN+rVV10": [-1.61, 0.0, 3.8, 3.7, 3.7], "optB88-vdW": [-1.68, 0.0, 3.8, 3.7, 3.7], "RPBE": [-0.43, 0.0, 2.8, 2.1, 1.7]}, {"step": "NiCp2* → Ni(Cp)* + (Cp)*", "note": "Its top is the highest of several saddles.", "rev-vdW-DF2": [-2.47, 0.64, 7.1, 8.1, 8.8], "r²SCAN+rVV10": [-2.49, 0.71, 6.3, 7.5, 8.3], "optB88-vdW": [-2.37, 0.72, 6.3, 7.5, 8.3], "RPBE": [-1.6, 1.12, 2.0, 3.9, 5.2], "bonds_at_the_saddle": "Ni–C 2.04 Å", "log10_prefactor": 13.8}, {"step": "Ni(Cp)* → Ni* + (Cp)*", "rev-vdW-DF2": [0.34, 0.6, 6.6, 7.8, 8.6], "r²SCAN+rVV10": [0.47, 0.65, 6.0, 7.3, 8.2], "optB88-vdW": [0.32, 0.58, 6.8, 7.9, 8.7], "RPBE": [0.31, 0.54, 7.2, 8.2, 9.0], "bonds_at_the_saddle": "Ni–C 2.86 Å", "log10_prefactor": 13.0}, {"step": "(Cp)* → cyclo[CCHCHCHCH]* + H*", "times": "2", "rev-vdW-DF2": [0.65, 1.02, 2.5, 4.3, 5.6], "r²SCAN+rVV10": [0.5, 0.87, 4.2, 5.7, 6.7], "optB88-vdW": [0.74, 1.11, 1.6, 3.5, 4.9], "RPBE": [0.62, 1.07, 2.0, 3.9, 5.2], "bonds_at_the_saddle": "C–H 1.82 Å", "log10_prefactor": 13.3}, {"step": "cyclo[CCHCHCHCH]* → cyclo[CCCHCHCH]* + H*", "times": "2", "rev-vdW-DF2": [0.2, 0.76, 6.9, 8.1, 8.9], "r²SCAN+rVV10": [0.19, 0.83, 6.1, 7.4, 8.3], "optB88-vdW": [0.21, 0.79, 6.6, 7.8, 8.7], "RPBE": [0.29, 0.81, 6.4, 7.7, 8.5], "bonds_at_the_saddle": "C–H 1.85 Å", "log10_prefactor": 14.8}, {"step": "2 H* → H2*", "times": "2", "rev-vdW-DF2": [-0.04, 0.4, 9.3, 10.1, 10.7], "r²SCAN+rVV10": [-0.05, 0.37, 9.7, 10.4, 10.9], "optB88-vdW": [-0.09, 0.4, 9.4, 10.2, 10.7], "RPBE": [-0.01, 0.47, 8.7, 9.6, 10.2], "bonds_at_the_saddle": "H–H 1.59 Å", "log10_prefactor": 13.7}, {"step": "H2* → H2(g)", "times": "2", "rev-vdW-DF2": [0.58, 0.58, 9.0, 9.9, 10.6], "r²SCAN+rVV10": [0.73, 0.73, 7.4, 8.6, 9.5], "optB88-vdW": [0.52, 0.52, 9.7, 10.5, 11.1], "RPBE": [0.37, 0.37, 11.2, 11.7, 12.1], "log10_prefactor": 15.0}, {"step": "Ni* → Ni(s)", "reaction_energy_eV": {"rev-vdW-DF2": -0.06, "r²SCAN+rVV10": -0.2, "optB88-vdW": -0.02, "RPBE": 0.08}}, {"step": "1/2 Ni(s) + Si* → 1/2 NiSi2(s)", "times": "2", "reaction_energy_eV": {"rev-vdW-DF2": -0.05, "r²SCAN+rVV10": -0.16, "optB88-vdW": -0.03, "RPBE": 0.04}}]}, {"dose": "SiH4", "sum": "2 SiH4(g) → 4 H2(g) + 2 Si*", "steps": [{"step": "SiH4(g) → SiH4*", "times": "2", "rev-vdW-DF2": [-1.7, 0.0, 5.2, 5.1, 5.1], "r²SCAN+rVV10": [-2.01, 0.0, 5.2, 5.1, 5.1], "optB88-vdW": [-1.55, 0.0, 5.2, 5.1, 5.1], "RPBE": [-1.1, 0.0, 5.2, 5.1, 5.1]}, {"step": "SiH4* → SiH3* + H*", "times": "2", "rev-vdW-DF2": [-0.44, 0.1, 12.1, 12.2, 12.3], "r²SCAN+rVV10": [-0.53, 0.15, 11.6, 11.8, 12.0], "optB88-vdW": [-0.3, 0.09, 12.2, 12.3, 12.4], "RPBE": [-0.38, 0.02, 13.0, 13.0, 13.0], "bonds_at_the_saddle": "Si–H 2.10 Å", "log10_prefactor": 13.1}, {"step": "SiH3* → SiH2* + H*", "times": "2", "rev-vdW-DF2": [0.37, 0.37, 9.9, 10.5, 11.0], "r²SCAN+rVV10": [0.43, 0.43, 9.4, 10.1, 10.7], "optB88-vdW": [0.39, 0.41, 9.6, 10.3, 10.8], "RPBE": [0.35, 0.37, 9.9, 10.5, 11.0], "bonds_at_the_saddle": "Si–H 2.37 Å", "log10_prefactor": 13.8}, {"step": "SiH2* → SiH* + H*", "times": "2", "rev-vdW-DF2": [0.03, 0.34, 10.3, 10.8, 11.2], "r²SCAN+rVV10": [0.02, 0.41, 9.5, 10.2, 10.7], "optB88-vdW": [0.06, 0.37, 9.9, 10.5, 10.9], "RPBE": [-0.06, 0.3, 10.6, 11.1, 11.5], "bonds_at_the_saddle": "Si–H 2.30 Å", "log10_prefactor": 13.8}, {"step": "SiH* → Si* + H*", "times": "2", "rev-vdW-DF2": [-0.02, 0.22, 11.4, 11.7, 12.0], "r²SCAN+rVV10": [0.17, 0.29, 10.7, 11.1, 11.5], "optB88-vdW": [0.01, 0.29, 10.7, 11.2, 11.5], "RPBE": [-0.05, 0.37, 9.9, 10.5, 10.9], "bonds_at_the_saddle": "Si–H 1.91 Å", "log10_prefactor": 13.7}, {"step": "2 H* → H2*", "times": "4", "values": "as above"}, {"step": "H2* → H2(g)", "times": "4", "values": "as above"}]}, {"dose": "H2", "sum": "2 cyclo[CCCHCHCH]* + 3 H2(g) → 2 CpH(g)", "steps": [{"step": "H2(g) → H2*", "times": "3", "rev-vdW-DF2": [-0.58, 0.0, 5.8, 5.7, 5.7], "r²SCAN+rVV10": [-0.73, 0.0, 5.8, 5.7, 5.7], "optB88-vdW": [-0.52, 0.0, 5.8, 5.7, 5.7], "RPBE": [-0.37, 0.0, 5.8, 5.7, 5.7]}, {"step": "H2* → 2 H*", "times": "3", "rev-vdW-DF2": [0.04, 0.44, 9.3, 10.0, 10.5], "r²SCAN+rVV10": [0.05, 0.41, 9.6, 10.2, 10.7], "optB88-vdW": [0.09, 0.48, 8.9, 9.6, 10.2], "RPBE": [0.01, 0.48, 8.9, 9.7, 10.2], "bonds_at_the_saddle": "H–H 1.59 Å", "log10_prefactor": 13.9}, {"step": "cyclo[CCCHCHCH]* + H* → cyclo[CCHCHCHCH]*", "times": "2", "rev-vdW-DF2": [-0.2, 0.56, 7.6, 8.6, 9.4], "r²SCAN+rVV10": [-0.19, 0.64, 6.7, 7.9, 8.8], "optB88-vdW": [-0.21, 0.58, 7.4, 8.4, 9.2], "RPBE": [-0.29, 0.52, 8.0, 9.0, 9.7], "bonds_at_the_saddle": "C–H 1.85 Å", "log10_prefactor": 13.6}, {"step": "cyclo[CCHCHCHCH]* + H* → (Cp)*", "times": "2", "rev-vdW-DF2": [-0.65, 0.37, 9.1, 9.8, 10.3], "r²SCAN+rVV10": [-0.5, 0.36, 9.2, 9.9, 10.4], "optB88-vdW": [-0.74, 0.37, 9.2, 9.9, 10.4], "RPBE": [-0.62, 0.44, 8.4, 9.2, 9.8], "bonds_at_the_saddle": "C–H 1.82 Å", "log10_prefactor": 13.1}, {"step": "(Cp)* + H* → CpH*", "times": "2", "rev-vdW-DF2": [-0.37, 0.68, 5.1, 6.4, 7.3], "r²SCAN+rVV10": [-0.43, 0.64, 5.4, 6.7, 7.5], "optB88-vdW": [-0.43, 0.73, 4.6, 5.9, 6.9], "RPBE": [-0.46, 0.71, 4.7, 6.1, 7.0], "bonds_at_the_saddle": "C–H 1.59 Å", "log10_prefactor": 12.3}, {"step": "CpH* → CpH(g)", "times": "2", "rev-vdW-DF2": [2.15, 2.15, -4.3, -0.4, 2.2], "r²SCAN+rVV10": [2.41, 2.41, -7.1, -2.7, 0.3], "optB88-vdW": [2.06, 2.06, -3.3, 0.3, 2.9], "RPBE": [0.99, 0.99, 8.1, 9.8, 10.9], "log10_prefactor": 18.5}]}]}, "competing_reactions": {"fastest_steps_of_each_reactant_and_ligand": {"NiCp2*": [{"step": "NiCp2* → Ni(Cp)* + (Cp)*", "values": "as above"}, {"step": "NiCp2* → Ni(cyclo[CCHCHCHCH])(Cp)* + H*", "rev-vdW-DF2": [-2.35, 0.97, 4.0, 5.6, 6.8], "r²SCAN+rVV10": [-2.51, 1.0, 3.7, 5.4, 6.6], "optB88-vdW": [-2.1, 1.02, 3.5, 5.2, 6.4], "RPBE": [-1.34, 1.12, 2.4, 4.3, 5.7], "bonds_at_the_saddle": "C–H 1.98 Å", "log10_prefactor": 14.2}, {"step": "NiCp2* + H* → Ni(Cp)* + CpH*", "note": "Its top isn't a converged saddle, but is held where a learned potential's was.", "rev-vdW-DF2": [-2.84, 1.0, 3.3, 4.8], "r²SCAN+rVV10": [-2.92, 1.03, 3.2, 5.1, 6.4], "optB88-vdW": [-2.81, 1.17, 1.8, 3.9, 5.4], "RPBE": [-2.06, 1.32, 0.2, 2.6, 4.3], "log10_prefactor": 14.2}, {"step": "NiCp2* → NiCp2(g)", "rev-vdW-DF2": [1.74, 1.74, 0.0, 3.1, 5.3], "r²SCAN+rVV10": [1.61, 1.61, 1.4, 4.3, 6.3], "optB88-vdW": [1.68, 1.68, 0.7, 3.7, 5.7], "RPBE": [0.43, 0.43, 13.0, 13.1, 13.1], "log10_prefactor": 18.4}], "SiH4*": [{"step": "SiH4* → SiH3* + H*", "values": "as above"}, {"step": "SiH4* → SiH4(g)", "rev-vdW-DF2": [1.7, 1.7, -2.0, 1.0, 3.2], "r²SCAN+rVV10": [2.01, 2.01, -5.3, -1.7, 0.8], "optB88-vdW": [1.55, 1.55, -0.4, 2.4, 4.3], "RPBE": [1.1, 1.1, 4.4, 6.3, 7.6], "log10_prefactor": 16.0}], "H2*": [{"step": "H2* → 2 H*", "values": "as above"}, {"step": "H2* → H2(g)", "values": "as above"}], "(Cp)*": [{"step": "(Cp)* → cyclo[CCHCHCHCH]* + H*", "values": "as above"}, {"step": "(Cp)* → CHCHCHCHCH*", "rev-vdW-DF2": [0.86, 1.07, 1.0, 2.9, 4.3], "r²SCAN+rVV10": [0.86, 1.11, 0.6, 2.6, 4.0], "optB88-vdW": [0.87, 1.1, 0.7, 2.7, 4.1], "RPBE": [0.92, 1.13, 0.4, 2.4, 3.9], "bonds_at_the_saddle": "C–C 2.09 Å", "log10_prefactor": 12.4}]}, "the_precursor_alone": {"about": "One dose and purge of the precursor on the clean face at 400 °C, in rev-vdW-DF2's simulation.", "gases_given_off_less_taken_up_per_nm2": {"H2(g)": 3.5, "NiCp2(g)": -1.9, "C2H2(g)": 0.02}, "left_on_each_nm2": {"cyclo[CCCHCHCH]*": 2.9, "cyclo[CH(Si)CHCHCHCH]*": 0.53, "CHCHC*": 0.42, "C2*": 0.4, "Ni*": 0.35}, "one_of_its_routes": "12/7 Ni2Si(s) + NiCp2(g) → 1/7 Ni31Si12(s) + 2 cyclo[CCCHCHCH]* + 2 H2(g)", "steps": [{"step": "NiCp2(g) → NiCp2*", "values": "as above"}, {"step": "NiCp2* → Ni(Cp)* + (Cp)*", "values": "as above"}, {"step": "Ni(Cp)* → Ni(cyclo[CCHCHCHCH])* + H*", "times": "2", "rev-vdW-DF2": [0.58, 0.79, 6.1, 7.2, 8.1], "r²SCAN+rVV10": [0.54, 0.74, 6.5, 7.6, 8.4], "optB88-vdW": [0.72, 0.96, 4.2, 5.8, 6.8], "RPBE": [0.68, 0.96, 4.2, 5.7, 6.8], "bonds_at_the_saddle": "C–H 1.91 Å", "log10_prefactor": 14.2}, {"step": "Ni(cyclo[CCHCHCHCH])* → Ni* + cyclo[CCHCHCHCH]*", "times": "2", "rev-vdW-DF2": [0.41, 0.71, 4.7, 6.1, 7.0], "r²SCAN+rVV10": [0.43, 0.78, 4.0, 5.4, 6.5], "optB88-vdW": [0.34, 0.64, 5.4, 6.7, 7.5], "RPBE": [0.25, 0.64, 5.5, 6.7, 7.6], "bonds_at_the_saddle": "Ni–C 3.31 Å", "log10_prefactor": 12.3}, {"step": "Ni* + (Cp)* → Ni(Cp)*", "rev-vdW-DF2": [-0.34, 0.25, 9.7, 10.2, 10.6], "r²SCAN+rVV10": [-0.47, 0.18, 10.5, 10.9, 11.1], "optB88-vdW": [-0.32, 0.26, 9.6, 10.1, 10.5], "RPBE": [-0.31, 0.23, 9.9, 10.4, 10.8], "bonds_at_the_saddle": "Ni–C 2.86 Å", "log10_prefactor": 12.5}, {"step": "cyclo[CCHCHCHCH]* → cyclo[CCCHCHCH]* + H*", "times": "2", "values": "as above"}, {"step": "2 H* → H2*", "times": "2", "values": "as above"}, {"step": "H2* → H2(g)", "times": "2", "values": "as above"}, {"step": "Ni* → Ni(s)", "values": "as above"}, {"step": "31/7 Ni2Si(s) → 2/7 Ni31Si12(s) + Si*", "times": "0.3871", "reaction_energy_eV": {"rev-vdW-DF2": 0.79, "r²SCAN+rVV10": 0.94, "optB88-vdW": 0.69, "RPBE": 0.68}}, {"step": "Ni(s) + Si* → NiSi(s)", "reaction_energy_eV": {"rev-vdW-DF2": -0.54, "r²SCAN+rVV10": -0.59, "optB88-vdW": -0.5, "RPBE": -0.42}}, {"step": "31/19 NiSi(s) → 1/19 Ni31Si12(s) + Si*", "times": "0.6129", "reaction_energy_eV": {"rev-vdW-DF2": 0.09, "r²SCAN+rVV10": 0.13, "optB88-vdW": 0.09, "RPBE": -0.04}}]}, "by_thermodynamics": {"about": "Each reactant's most favourable overall reaction by itself or with the film, whatever its rate, among the calculated solids and this network's gases, by rev-vdW-DF2's free energy at 300 °C.", "NiCp2": {"reaction": "12/7 Ni2Si(s) + NiCp2(g) → 1/7 Ni31Si12(s) + 15/2 C(s) + 5/2 CH4(g)", "electronic energy, and free energy at 200, 300 and 400 °C with each gas at 1 bar, in eV": {"rev-vdW-DF2": [-5.71, -6.38, -6.51, -6.63], "r²SCAN+rVV10": [-5.51, -6.18, -6.31, -6.43], "optB88-vdW": [-5.83, -6.5, -6.63, -6.75], "RPBE": [-4.53, -5.2, -5.33, -5.45]}, "agreement": "The functionals agree on the sign at 300 °C, where they differ by up to 1.30 eV, or 21% of its mean size."}, "SiH4": {"reaction": "Ni2Si(s) + SiH4(g) → 2 NiSi(s) + 2 H2(g)", "electronic energy, and free energy at 200, 300 and 400 °C with each gas at 1 bar, in eV": {"rev-vdW-DF2": [-0.6, -1.09, -1.18, -1.27], "r²SCAN+rVV10": [-0.51, -1.0, -1.09, -1.19], "optB88-vdW": [-0.48, -0.97, -1.06, -1.16], "RPBE": [-0.32, -0.81, -0.9, -0.99]}, "agreement": "The functionals agree on the sign at 300 °C, where they differ by up to 0.28 eV, or 26% of its mean size."}, "H2": "none"}, "decomposition_in_the_gas": {"method": "Single points in Gaussian bases in our DFT code, on PBE0-D3(BJ) structures, for the single steps that a search with the learned potential OrbMol-v2 found likeliest. Saddles have transition-state theory's rates, and bonds that break without one a ceiling, from rejoining at every collision. The rates are for 10 Pa of the vapour in 100 Pa of N2, and are forward ones alone, so less is lost where the products rejoin. Surfaces, chains and routes of several steps aren't counted, and can be far faster. Against 5 measured rates of silanes' and aluminium alkyls' eliminations at high pressure, the rates were off by a mean factor of 18.1 in ωB97M-V, 19.8 in PBE0-D3(BJ) and 86.0 in r²SCAN-D4. As free-energy barriers, in ωB97M-V, 8 differences between them of over 0.2 eV (0.68 on average) were 29% off, and 100% had the right sign. So ωB97M-V missed our pass mark (tenfold, with differences under 50% off and 85% right in sign). No transition metal's rate was checked, nor the slowing at low pressure. These rates aren't in the simulation.", "NiCp2": {"fastest_at_400_°C": "NiCp2 → NiCp + Cp", "doubts": ["Some of these results are doubtful; see the notes after them."], "log10 of a ceiling on the calculated channels' forward rate per second at 200, 300 and 400 °C": {"ωB97M-V": [-16.3, -10.0, -5.5], "PBE0-D3(BJ)": [-17.3, -10.8, -6.2], "r²SCAN-D4": [-20.6, -13.5, -8.5], "ωB97M(2)": [-19.8, -12.8, -7.9], "CCSD(T)": [-20.6, -13.5, -8.5]}, "notes_on_the_results": {"doubts": ["ωB97M-V's energy of NiCp2 → NiCp + Cp is 38 kJ/mol below CCSD(T)'s 390 (both electronic), so the main value is unsure."]}}, "SiH4": {"fastest_at_400_°C": "SiH4 → SiH2 + H2", "doubts": ["This molecule is one of the check's. At 837 °C and high pressure, ωB97M-V's rate for single molecules is 7.4 times too slow."], "log10 of the calculated channels' forward rate per second at 200, 300 and 400 °C": {"ωB97M-V": [-13.9, -9.4, -6.3], "PBE0-D3(BJ)": [-14.8, -10.2, -6.9], "r²SCAN-D4": [-15.2, -10.5, -7.2], "ωB97M(2)": [-14.9, -10.2, -7.0], "CCSD(T)": [-14.4, -9.8, -6.7]}}, "H2": {"fastest_at_400_°C": "H2 → 2 H", "log10 of a ceiling on the calculated channels' forward rate per second at 200, 300 and 400 °C": {"ωB97M-V": [-39.8, -31.6, -25.8], "PBE0-D3(BJ)": [-38.0, -30.1, -24.5], "r²SCAN-D4": [-39.4, -31.3, -25.6], "ωB97M(2)": [-39.8, -31.6, -25.8], "CCSD(T)": [-40.2, -31.9, -26.1]}}}}, "simulated_growth": {"about": "Simulated every 25 °C. Growth is the metal's atoms a nm² in the last cycle, and counts from 0.15. It's unlimited, as in chemical vapour deposition, if it's over 30 or if a dose of the precursor by itself still deposits over a quarter as much after 200 to 1,900 s of it, on the shared steps, which lack any traps or routes that this cycle's add. That deposit may then still be changing, by tenfold or more. What one reactant deposits otherwise is named at about that share, and etching is a net loss of the metal. Such rates assume an endless supply of gas. Self-limited growth needn't be saturated, since the cycle may clear the residues that stop a reactant by itself. A window is where growth is self-limited, the metal's share of the deposit is within 9 at.% of the film's, the precursor doesn't go on depositing with its residues, and no foreign solid is named. One is named only if it's favoured at the end of every dose (in unlimited growth, of the precursor's), among the elements and the incomplete set of compounds, nearly all binary, that were calculated. The face also has to hold over one atom a nm² of each of its foreign elements, even if only in whole ligands, so a solid may be favoured within a window too. Of several, the one that gains most for each of its atoms is named, though another may be more stable. All four functionals put every checked deposition from a halide, a carbonyl or RuO4 too far uphill, by about half of its enthalpy's mean size, so a lack of growth, or etching, may be false even where they agree.", "doubt": "The precursor's carbon has no sink in the model's main runs, so any that stays shuts the face, and limits the growth by assumption. A lack of deposition by the precursor alone, or a window's upper end, is therefore no sign that it's stable. In the other limit, if its carbon can also become graphite with no barrier, which may be too easy, the precursor alone first goes on depositing at 450 °C in rev-vdW-DF2. Only bare C atoms and chains become graphite, so any other fragments can jam the face, and delay that by over 100 K. Near or below the simulated amounts of Si*, DFT's layers rebuild the face or react, so their saturation is unsure, and a real face may go on reacting.", "rev-vdW-DF2": {"outcomes": {"50 °C": "self-limited growth, off the film's composition", "75 to 125 °C": "no growth of Ni2Si", "150 to 250 °C": "self-limited growth, off the film's composition", "275 to 325 °C": "self-limited growth, off the film's composition, with solid SiC favoured", "350 to 650 °C": "self-limited growth, off the film's composition"}, "°C": [100, 150, 200, 250, 300, 350, 400], "Ni in a cycle": [0, 0.81, 0.72, 0.76, 1.3, 1.6, 1.6], "Si in a cycle": [0, 1.6, 1.4, 1.5, 2.5, 3.2, 3.3], "Ni from the precursor alone, with no sink for its carbon": [0, 0, 0, 0, 0, 0, 0], "Ni from the precursor alone, if its residues can form solids, and its carbon graphite, with no barrier": [0, 0, 0, 0, 0, 0, 0.022], "C left in broken ligands by its first dose": [15, 15, 15, 14, 15, 18, 19]}, "r²SCAN+rVV10": {"outcomes": {"50 °C": "no growth of Ni2Si", "75 °C": "self-limited growth, off the film's composition", "100 to 125 °C": "no growth of Ni2Si", "150 to 225 °C": "self-limited growth, off the film's composition", "250 to 325 °C": "self-limited growth, off the film's composition, with solid SiC favoured", "350 to 650 °C": "self-limited growth, off the film's composition"}, "°C": [100, 150, 200, 250, 300, 350, 400], "Ni in a cycle": [0, 0.54, 0.46, 0.41, 0.42, 1.3, 1.3], "Si in a cycle": [0, 1.1, 0.91, 0.82, 0.84, 2.5, 2.6], "Ni from the precursor alone, with no sink for its carbon": [0, 0, 0, 0, 0.0071, 0, 0], "Ni from the precursor alone, if its residues can form solids, and its carbon graphite, with no barrier": [0, 0, 0, 0, 0.007, 0, 0.0067], "C left in broken ligands by its first dose": [12, 13, 13, 12, 15, 15, 14], "at_50_°C_where_the_cycles_give_no_growth": {"left_on_each_nm2": {"Si*": 16, "Ni(cyclo[CCHCHCHCH])(Cp)*": 1.7}, "most_limiting_step": "The face is still slowly filling with C, of which the doses remove less than they bring."}}, "optB88-vdW": {"outcomes": {"50 to 275 °C": "self-limited growth, off the film's composition", "300 °C": "self-limited growth, off the film's composition, with solid SiC favoured", "325 to 650 °C": "self-limited growth, off the film's composition"}, "°C": [100, 150, 200, 250, 300, 350, 400], "Ni in a cycle": [0.86, 0.75, 0.72, 1.0, 1.5, 1.6, 1.6], "Si in a cycle": [1.7, 1.5, 1.4, 2.0, 3.0, 3.3, 3.2], "Ni from the precursor alone, with no sink for its carbon": [0, 0, 0, 0, 0.0051, 0, 0], "Ni from the precursor alone, if its residues can form solids, and its carbon graphite, with no barrier": [0, 0, 0, 0, 0.0054, 0.0065, 0.025], "C left in broken ligands by its first dose": [15, 15, 14, 14, 16, 20, 18]}, "RPBE": {"outcomes": {"50 to 650 °C": "no growth of Ni2Si"}, "°C": [100, 150, 200, 250, 300, 350, 400], "Ni in a cycle": [0, 0, 0, 0, 0, 0, 0], "Si in a cycle": [0, 0, 0, 0, 0, 0, 0], "Ni from the precursor alone, with no sink for its carbon": [0, 0, 0, 0, 0, 0, 0], "Ni from the precursor alone, if its residues can form solids, and its carbon graphite, with no barrier": [0, 0, 0, 0, 0, 0, 0], "C left in broken ligands by its first dose": [0, 0, 0, 0, 0, 0, 0], "at_400_°C_where_the_cycles_give_no_growth": {"left_on_each_nm2": {"Si*": 15}, "most_limiting_step": "NiCp2* → Ni(cyclo[CCHCHCHCH])(Cp)* + H*, in the dose and purge of NiCp2. Its barrier on the bare face is 1.12 eV. Made ten times faster both ways, it raises the growth a few cycles later from 7.4e-05 to 0.00058, the most of 29 tried that pile up no residue. Over the last 20 of 200 more cycles the mean growth is 0.00058 with that haste, and 7.4e-05 without."}}, "rev-vdW-DF2, if every adsorbate crowds every other": {"50 to 500 °C": "no growth of Ni2Si", "525 °C": "no growth of Ni2Si; the precursor by itself deposits more if its residues can form Ni3C (which is unstable to its elements at 300 °C, and so stands for an impure film)", "550 to 575 °C": "no growth of Ni2Si", "600 to 650 °C": "no growth of Ni2Si; the precursor by itself deposits more if its residues can form Ni3C (which is unstable to its elements at 300 °C, and so stands for an impure film)"}}, "one_simulated_cycle": {"about": "Cycle 8 of rev-vdW-DF2's simulation at 275 °C, on each nm². Only the largest amounts are given.", "doses": [{"dose": "NiCp2", "gases_given_off_less_taken_up": {"H2(g)": 1.6, "NiCp2(g)": -0.94, "CpH(g)": 0.026}, "left_after_its_purge": {"Si*": 14, "cyclo[CCCHCHCH]*": 3.0, "Ni(cyclo[CCHCHCHCH])(Cp)*": 0.14}, "change_in_solids": {"NiSi2(s)": 0.59, "NiSi(s)": 0.2}}, {"dose": "SiH4", "gases_given_off_less_taken_up": {"H2(g)": 3.7, "SiH4(g)": -1.9, "CpH(g)": 0.17}, "left_after_its_purge": {"Si*": 15, "cyclo[CCCHCHCH]*": 3.1}, "change_in_solids": {"NiSi2(s)": 0.34, "NiSi(s)": -0.2}}, {"dose": "H2", "gases_given_off_less_taken_up": {"H2(g)": -2.6, "CpH(g)": 1.6, "cyclo[CH2CH2CH2CHCH](g)": 0.053}, "left_after_its_purge": {"Si*": 15, "cyclo[CCCHCHCH]*": 1.4}, "change_in_solids": {}}]}, "simulated_window_up_to_400_°C": {"rev-vdW-DF2": "none", "r²SCAN+rVV10": "none", "optB88-vdW": "none", "RPBE": "none", "agreement": "No functional has one.", "rev-vdW-DF2, if every adsorbate crowds every other": "none", "self-limited growth, without the window's other conditions": {"rev-vdW-DF2": "50 and 150 to 400 °C", "r²SCAN+rVV10": "75 and 150 to 400 °C", "optB88-vdW": "50 to 400 °C", "RPBE": "none"}}}